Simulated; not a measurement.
{"material": "amorphous Sn₆₆Al₂₇W₇ oxide", "family": "amorphous oxide semiconductors", "design": {"base": "Sn", "second": "Al", "second_percent": 27, "third": "W", "third_percent": 7, "fourth": null, "fourth_percent": 0}, "nominal_atomic_percent": {"Al": 9.2, "O": 65.93, "Sn": 22.49, "W": 2.39}, "method": "One cell of this glass, which learned potentials quenched from the melt and DFT then relaxed. One cell's values scatter about the glass's. Springs kept the hot anions from pairing. So fast a quench leaves more disorder than a real glass has, and the composition may really crystallise or unmix. VASP then calculated the cells in r²SCAN+rVV10 at one k-point, without spin. A cell counts as relaxed if no force is over 0.15 eV/Å. A learned potential proposes how the ions follow a strain or a field, and directions in which it slides are pinned. That can leave one cell's modulus a fifth too high. The moduli are Voigt's averages, an upper bound. Neighbours are counted within 1.32 times the cation's usual distance to its three nearest anions, and their means are over the cations. The mean bond length averages each kind of bond's median. The formation energy is from the elements' crystals and molecules, whose runs had their own cutoff and k-meshes, with no correction. The electrons' responses are plain r²SCAN's. The spectrum is of independent electrons on a finer mesh, with the empty bands raised by HSE06's shift. Tauc's line is fitted where α is 30,000 to 200,000 per cm, and no gap is given where it ends well below the cells' lowest transitions. The index is at 633 nm, from ε∞ in a finite field, with that spectrum's dispersion.", "check_against_measurements": {"summary": "Against measurements on dense films and bulk glasses of oxides and oxynitrides, this method's mean error, and its root-mean-square error in a change, were: density 1% low and 5% (45 cases); Young's modulus 18% low and 21% (29 cases); index 1% high and 3% (34 cases); dielectric constant κ 3% low and 37% (76 cases); Tauc gap 13% low and 23% (31 cases, and 1 with no value). Over amorphous materials of all sorts, they were 1% high and 2% for 50 bond lengths, and 1% high and 13% for 53 coordination numbers. No formation energy or thermal conductivity was compared.", "properties": {"density": {"bar": "met", "least_change_taken_as_resolved": "12%"}, "Young's modulus": {"bar": "missed, with an error in a change of 21% (23% among films), against a bar of 11% and 64% for predicting no change", "least_change_taken_as_resolved": "26%"}, "refractive index": {"bar": "missed, with an error in a change of 4.1% among films, against a bar of 3.5% and 19% for predicting no change", "least_change_taken_as_resolved": "7%"}, "dielectric constant κ": {"bar": "missed, with an error in a change of 37% (45% among films), against a bar of 15% and 90% for predicting no change", "least_change_taken_as_resolved": "57%"}, "mean bond length": {"bar": "missed, with an error in a change of 2.7% among films, against a bar of 2% and 22% for predicting no change", "least_change_taken_as_resolved": "4%"}, "mean coordination number": {"bar": "missed, with an error in a change of 13% (15% among films), against a bar of 10% and 69% for predicting no change", "least_change_taken_as_resolved": "17%"}}}, "atoms_in_the_cell": {"Al": 8, "O": 65, "Sn": 22, "W": 3}, "density_g_per_cm3": 6.023, "youngs_modulus_gpa": 115.185, "mean_coordination": 5.515, "mean_bond_length_angstrom": 1.999, "formation_energy_ev_per_atom": -2.099, "static_dielectric_constant": 14.164, "refractive_index": 1.985, "tauc_gap_ev": 3.342, "bulk_modulus_gpa": 89.369, "shear_modulus_gpa": 44.813, "electronic_dielectric_constant": 3.786, "hse06_gap_between_levels_at_gamma_ev": 3.048, "failures": [], "structure_from_the_learned_potential": {"cubic_cell_side_angstrom": 10.702, "positions_angstrom": {"Al": [[9.187, 4.96, 4.959], [3.288, 5.5, 9.509], [4.619, 10.205, 5.938], [5.869, 3.191, 10.32], [2.655, 1.059, 4.284], [9.421, 7.066, 2.579], [8.287, 8.655, 8.296], [0.366, 9.845, 2.398]], "O": [[7.55, 2.305, 6.935], [4.94, 6.079, 5.729], [1.713, 7.445, 9.397], [7.488, 0.752, 3.185], [9.498, 3.408, 8.864], [1.162, 1.155, 0.546], [8.93, 2.936, 1.543], [6.111, 2.972, 4.297], [9.907, 0.505, 2.281], [7.397, 7.776, 9.766], [6.943, 1.98, 9.563], [3.968, 8.642, 6.352], [6.959, 10.502, 0.344], [9.435, 7.822, 6.909], [2.578, 0.67, 6.116], [10.686, 6.419, 1.401], [10.471, 0.808, 8.033], [5.081, 9.339, 10.012], [9.316, 0.957, 10.286], [9.381, 1.347, 5.143], [2.2, 2.278, 9.178], [10.587, 8.416, 3.265], [4.138, 0.068, 4.258], [9.592, 6.055, 9.584], [3.285, 8.26, 1.195], [6.7, 7.663, 4.622], [6.921, 8.195, 7.2], [6.373, 10.482, 5.404], [6.491, 5.735, 7.803], [10.525, 4.411, 5.854], [2.315, 10.341, 9.513], [5.246, 5.061, 3.14], [0.416, 4.02, 0.049], [4.728, 0.408, 7.534], [4.624, 3.208, 6.8], [2.48, 5.49, 3.08], [6.32, 2.701, 1.335], [8.325, 5.501, 1.919], [8.154, 8.35, 2.126], [4.762, 4.495, 9.808], [5.669, 6.77, 0.908], [8.847, 9.324, 4.87], [1.394, 2.745, 6.845], [4.255, 6.946, 9.129], [0.529, 9.698, 5.789], [9.838, 8.962, 9.226], [1.148, 7.242, 5.509], [7.677, 10.397, 8.312], [9.507, 6.543, 4.277], [0.425, 9.214, 0.728], [3.768, 0.458, 1.337], [1.902, 10.433, 3.126], [2.861, 3.098, 1.217], [3.76, 7.759, 3.647], [0.408, 3.882, 3.098], [5.699, 9.264, 2.438], [4.53, 1.773, 9.863], [2.128, 4.95, 8.386], [7.189, 4.519, 10.32], [8.539, 3.575, 4.003], [2.862, 5.71, 0.514], [0.971, 1.78, 4.379], [2.852, 5.116, 5.623], [3.142, 2.834, 4.279], [7.691, 5.378, 5.696]], "Sn": [[7.209, 9.423, 3.791], [6.624, 8.577, 0.764], [3.35, 1.96, 7.539], [0.725, 3.689, 8.614], [6.997, 4.076, 2.659], [4.585, 4.089, 5.008], [6.109, 6.125, 9.654], [7.316, 1.58, 5.157], [0.269, 10.563, 9.879], [5.908, 0.248, 9.201], [0.441, 0.931, 6.174], [8.59, 1.606, 8.449], [3.111, 7.14, 5.45], [4.009, 6.412, 2.099], [0.007, 7.479, 10.326], [1.41, 4.804, 1.581], [3.244, 8.578, 9.876], [3.715, 9.582, 2.664], [1.464, 3.918, 4.914], [9.951, 2.21, 3.311], [8.03, 1.177, 1.191], [9.121, 4.568, 0.118]], "W": [[6.609, 6.711, 6.214], [10.254, 8.219, 5.344], [2.884, 1.61, 0.285]]}}, "structure_relaxed_by_dft": {"cubic_cell_side_angstrom": 10.68, "positions_angstrom": {"Al": [[9.097, 4.936, 4.976], [3.321, 5.466, 9.459], [4.615, 10.2, 5.936], [5.871, 3.184, 10.319], [2.659, 1.067, 4.276], [9.404, 7.028, 2.579], [8.24, 8.624, 8.258], [0.361, 9.801, 2.396]], "O": [[7.525, 2.317, 6.941], [4.9, 6.109, 5.872], [1.719, 7.454, 9.336], [7.474, 0.768, 3.172], [9.467, 3.395, 8.861], [1.159, 1.141, 0.553], [8.936, 2.916, 1.517], [6.08, 2.974, 4.301], [9.881, 0.472, 2.283], [7.441, 7.747, 9.766], [6.959, 1.969, 9.591], [3.876, 8.681, 6.377], [6.935, 10.465, 0.356], [9.25, 7.729, 6.835], [2.576, 0.67, 6.109], [10.658, 6.39, 1.377], [10.481, 0.836, 8.034], [5.1, 9.292, 9.961], [9.295, 0.924, 10.27], [9.367, 1.345, 5.147], [2.195, 2.298, 9.165], [10.602, 8.357, 3.277], [4.137, 0.071, 4.253], [9.62, 6.002, 9.526], [3.293, 8.248, 1.172], [6.662, 7.703, 4.643], [6.768, 8.208, 7.258], [6.367, 10.486, 5.402], [6.768, 5.695, 7.788], [10.464, 4.412, 5.851], [2.335, 10.34, 9.507], [5.227, 5.1, 3.17], [0.424, 3.984, 0.046], [4.735, 0.43, 7.518], [4.603, 3.228, 6.795], [2.466, 5.513, 3.046], [6.295, 2.719, 1.361], [8.321, 5.489, 1.941], [8.157, 8.325, 2.128], [4.788, 4.463, 9.724], [5.665, 6.736, 0.883], [8.854, 9.344, 4.81], [1.381, 2.756, 6.818], [4.284, 6.913, 9.06], [0.481, 9.64, 5.879], [9.837, 8.93, 9.139], [1.11, 7.21, 5.538], [7.669, 10.381, 8.284], [9.457, 6.517, 4.287], [0.4, 9.179, 0.719], [3.774, 0.447, 1.335], [1.893, 10.401, 3.124], [2.867, 3.093, 1.212], [3.741, 7.753, 3.662], [0.432, 3.853, 3.076], [5.683, 9.218, 2.431], [4.531, 1.76, 9.849], [2.12, 4.96, 8.353], [7.185, 4.514, 10.338], [8.529, 3.526, 3.989], [2.885, 5.683, 0.481], [0.967, 1.756, 4.368], [2.827, 5.135, 5.574], [3.134, 2.839, 4.284], [7.499, 5.321, 5.482]], "Sn": [[7.186, 9.434, 3.78], [6.629, 8.535, 0.768], [3.341, 1.963, 7.532], [0.708, 3.706, 8.588], [6.968, 4.094, 2.688], [4.571, 4.115, 5.009], [6.146, 6.102, 9.583], [7.314, 1.608, 5.152], [0.272, 10.534, 9.85], [5.906, 0.248, 9.184], [0.443, 0.915, 6.162], [8.583, 1.603, 8.433], [3.077, 7.158, 5.471], [4.0, 6.425, 2.081], [0.012, 7.458, 10.269], [1.429, 4.78, 1.556], [3.263, 8.558, 9.815], [3.707, 9.564, 2.661], [1.436, 3.912, 4.911], [9.941, 2.188, 3.286], [8.002, 1.181, 1.175], [9.118, 4.56, 0.132]], "W": [[6.59, 6.727, 6.222], [10.195, 8.182, 5.326], [2.882, 1.597, 0.276]]}}, "run_times": ["melt and quench on the learned potential PET-MAD-S 1.6 (with VASP's single points, to correct its pressure), 6 runs (98 to 102 atoms): 4,930 to 7,059 s each on 16 vCPUs (AMD EPYC).", "r²SCAN+rVV10 relaxation in VASP, 6 runs (98 to 102 atoms): 670 to 2,008 s each on 16 vCPUs (AMD EPYC).", "r²SCAN response to a field in VASP, 4 runs (98 to 102 atoms): 2,530 to 3,827 s each on 16 vCPUs (AMD EPYC).", "r²SCAN response to a field in VASP (again, by damped steps, as the Born charges had missed their sum rule) (102 atoms): 5,525 s on 16 vCPUs (AMD EPYC).", "r²SCAN+rVV10 force constants in VASP, 4 runs (98 to 102 atoms): 774 to 1,429 s each on 16 vCPUs (AMD EPYC).", "r²SCAN+rVV10 elastic constants in VASP, 6 runs (98 to 102 atoms): 1,413 to 1,825 s each on 16 vCPUs (AMD EPYC).", "HSE06 levels in VASP, 4 runs (98 to 102 atoms): 292 to 704 s each on 16 vCPUs (AMD EPYC).", "r²SCAN optical spectrum in VASP, 4 runs (98 to 102 atoms): 1,154 to 3,105 s each on 16 vCPUs (AMD EPYC)."]}